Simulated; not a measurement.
{"formula": "PtAgAu4", "space_group": "Cmmm", "property": "plasma frequency and Fermi velocity", "method": {"name": "r²SCAN", "program": "The DFT code and BoltzTraP2 26.3.1", "known_error": "In our tests on 28 metals, its plasma frequencies missed the measured ones by 13% in the median and were mostly too high, most of all in the magnets Fe and FeSn, at 1.7 and 2.6 times the measured."}, "notes": ["BoltzTraP2 interpolated the bands from 840 irreducible k-points. The sums over the Fermi surface are at 300 K, without spin–orbit coupling. The plasma frequency is Drude's, unscreened. All electrons are taken to have one mean free path λ, which isn't calculated. Correlations that make electrons heavier are left out."], "structure": {"cell": {"a": 4.174, "b": 11.931, "c": 4.11}, "sites": [["Pt", "2a", 0, 0, 0], ["Ag", "2c", 0.5, 0, 0.5], ["Au", "4i", 0, 0.3346, 0], ["Au", "4j", 0, 0.1632, 0.5]], "relaxed_in": "r²SCAN", "starting_structure": "a calculated one from the Alexandria database"}, "values": {"plasma_frequency_eV": 6.56, "rms_fermi_velocity_1e5_m_per_s": 10.2, "resistivity_times_mean_free_path_1e-16_ohm_m2": 12.2, "lowest_plasma_frequency_eV": 6.11, "highest_plasma_frequency_eV": 6.79, "resistivity_times_mean_free_path_along_best_axis_1e-16_ohm_m2": 11.3, "resistivity_times_mean_free_path_along_worst_axis_1e-16_ohm_m2": 14.1}, "ground_state": {"method": "r²SCAN", "program": "dft", "energy_above_hull_meV_per_atom": 18, "magnetic_order": "none"}, "notes_on_the_results": {"notes": ["The plasma frequency is 6.79 eV along c, 6.75 along b and 6.11 along a, with a root mean square of 6.56. On their own k-mesh, these sums have 0.27 states per eV and atom at the Fermi level.", "The resistivity times λ is 11.3 × 10⁻¹⁶ Ω m² along b, 11.5 along c and 14.1 along a, with a harmonic mean of 12.2."]}, "run_times": {"this_property": ["r²SCAN single point with band energies (6 atoms, 480 k-points, bands at 136 k-points): 18 s on 4 vCPUs (AMD EPYC).", "r²SCAN single point with band energies, 4 runs (6 atoms, 480 k-points): from 9 s (bands at 342 k-points) to 11 s (bands at 840 k-points) on 16 vCPUs (AMD EPYC), summing to 41 s.", "BoltzTraP2, band interpolation and Boltzmann transport, 3 runs (6 atoms, 5 bands): from 12 s (136 irreducible k-points) to 15 s (840 irreducible k-points) on 4 vCPUs (AMD EPYC), summing to 40 s.", "Together these used 15 vCPU-minutes."]}}